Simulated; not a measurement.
{"formula": "Ca2YMgS4", "space_group": "P2/m", "property": "relaxed structure and formation energy", "method": {"name": "r²SCAN", "program": "dft", "known_error": "On compounds other than oxides and halides in our tests, it missed measured formation enthalpies by 0.06 eV per atom and volumes by 1.6% on average. Its competing phases and elements may have used any of our builds. Put on one zero, their energies agreed within 0.13 meV per atom in nine of ten, but about one magnetic run in fifty ended in another state."}, "notes": ["A learned potential took the relaxation's first steps, and DFT finished it. No distortion of lower symmetry was looked for, except any that an order of spins or orbitals brings, so the crystal may be unstable against one.", "The hull is built from a list of measured and predicted phases of these elements, in the same method. Most of those were relaxed by a learned potential and then loosely by DFT, which in a few left the potential's cell as it was.", "In our tests the cohesive energies of 22 transition metals missed by 0.4 eV per atom on average, and a compound carries its elements' errors in proportion.", "The states at the Fermi level are averaged over about 0.1 eV.", "A label such as Ca1 counts that element's sites, in the structure's order.", "Through its 6 S, Ca1 shares edges with 6 Ca, 4 Y and 2 Mg, and corners with 6 Mg. Through its 6 S, Ca2 shares edges with 6 Ca, 2 Y and 4 Mg, and corners with 6 Y. Through its 6 S, Y shares edges with 6 Ca, 2 Y and 4 Mg, and corners with 6 Ca. Through its 6 S, Mg shares edges with 6 Ca, 4 Y and 2 Mg, and corners with 6 Ca.", "Our list of phases has no other structure of this formula, so none was compared."], "values": {"formation_energy_eV_per_atom": -2.162, "energy_above_hull_meV_per_atom": 56, "cohesive_energy_eV_per_atom": 4.89, "band_gap_eV": 0.0, "states_at_fermi_level_per_eV_per_atom": 0.23, "unenhanced_sommerfeld_coefficient_mJ_per_K2_per_mol_of_atoms": 0.54, "density_g_per_cm3": 3.16, "volume_Å3_per_atom": 21.16, "magnetic_order": "none", "dimensions_of_bonding": 3, "is_polar": false, "nearest_neighbours_Å": {"Mg–S": 2.68, "Y–S": 2.75, "Ca–S": 2.78}, "neighbours": {"Ca1": "6 S at 2.85 Å [CaS₆ octahedron, angles 86 to 94°]", "Ca2": "6 S (4 at 2.78 and 2 at 2.80 Å) [CaS₆ octahedron, angles 87 to 93°]", "Y": "6 S at 2.75 Å [YS₆ octahedron, angles 87 to 93°]", "Mg": "6 S (4 at 2.68 and 2 at 2.70 Å) [MgS₆ octahedron, angles 87 to 93°]", "S1": "1 Mg at 2.70 Å, 2 Y at 2.75 Å and 3 Ca (2 at 2.78 and 1 at 2.85 Å)", "S2": "2 Mg at 2.68 Å, 1 Y at 2.75 Å and 3 Ca (1 at 2.80 and 2 at 2.85 Å)"}, "shortest_distances_of_other_pairs_Å": {"Ca–Ca": 3.89, "Y–Y": 3.89, "Mg–Mg": 3.89, "Y–Mg": 3.91, "Ca–Y": 3.92, "Ca–Mg": 3.92}, "lowest_mixture_of_other_formulas": [{"formula": "CaS", "space_group": "Fm-3m", "share_of_atoms": 0.5, "formation_energy_eV_per_atom": -2.461, "structure_is_from": "the Materials Project"}, {"formula": "Y7S8", "space_group": "Fm-3m", "share_of_atoms": 0.268, "formation_energy_eV_per_atom": -2.345, "structure_is_by_analogy": true}, {"formula": "MgS", "space_group": "Fm-3m", "share_of_atoms": 0.214, "formation_energy_eV_per_atom": -1.677, "structure_is_from": "the Materials Project"}, {"formula": "Mg", "share_of_atoms": 0.018}], "energy_above_that_mixture_meV_per_atom": 56}, "structure": {"cell": {"a": 6.783, "b": 3.894, "c": 6.798, "beta": 109.51}, "sites": [["Ca", "1a", 0, 0, 0], ["Ca", "1e", 0.5, 0.5, 0], ["Y", "1f", 0, 0.5, 0.5], ["Mg", "1g", 0.5, 0, 0.5], ["S", "2m", 0.2538, 0, 0.7404], ["S", "2n", 0.2635, 0.5, 0.268]], "relaxed_in": "r²SCAN", "before_relaxation": {"source": "a calculated one from the Alexandria database", "space_group": "P2/m", "cell": {"a": 6.815, "b": 3.907, "c": 6.819, "beta": 109.56}, "sites": [["Ca", "1a", 0, 0, 0], ["Ca", "1e", 0.5, 0.5, 0], ["Y", "1f", 0, 0.5, 0.5], ["Mg", "1g", 0.5, 0, 0.5], ["S", "2m", 0.2535, 0, 0.7401], ["S", "2n", 0.2639, 0.5, 0.2684]]}}, "notes_on_the_results": {"notes": ["The formation energy is relative to fcc Ca, hcp Y (ferromagnetic in r²SCAN, unlike the real metal; the moments lower that metal by about 40 meV per Y atom), hcp Mg and orthorhombic S₈.", "No lower state came from starting with parallel or opposed spins."]}, "run_times": {"relaxation_and_ground_state": ["The learned potential PET-MAD, first guess at the structure, which DFT may not use (8 atoms): 11 s on 4 vCPUs (AMD EPYC).", "r²SCAN single point, 9 runs (8 atoms): from 8 s (210 k-points, light settings) to 15 s (210 k-points, spin-polarised, light settings) on 4 vCPUs (AMD EPYC), summing to 1.7 min.", "r²SCAN single point, 5 runs: from 5 s to 10 s (both of those: 16 atoms, 120 k-points, spin-polarised, light settings) on 16 vCPUs (AMD EPYC), summing to 41 s.", "r²SCAN relaxation (8 atoms, 240 k-points, 5 steps): 10 s on 16 vCPUs (AMD EPYC).", "r²SCAN single point with band energies (8 atoms, 250 k-points, bands at 326 k-points): 6 s on 16 vCPUs (AMD EPYC).", "Together these used 23 vCPU-minutes."]}}